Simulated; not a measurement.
{"formula": "Sb2(HPO3)3", "space_group": "P-1", "property": "refractive index and optical absorption", "method": {"name": "r²SCAN by independent particles, moved to HSE06's gap, without excitons, local fields, phonons or spin–orbit coupling", "program": "dft", "known_error": "In our tests on 54 crystals with direct gaps over 1.2 eV, it missed the refractive index measured below the gap by 3% on average, while Abbe numbers were about a quarter too high, and absorption near the edge was often only half the measured."}, "notes": ["If p, d or f levels of Sb form a band edge, spin–orbit coupling mixes them, which can brighten a weak or forbidden transition, though not one that parity forbids, and can shrink the spread between polarisations.", "Coordinates of k are in the reciprocal axes of the conventional cell.", "The remaining notes are on the crystal's structure and ground state.", "The gap in r²SCAN is typically 20 to 30% too narrow, by our tests."], "values": {"refractive_index_at_long_wavelengths": 1.74, "electronic_permittivity": 3.01, "refractive_index_at_589_nm": 1.77, "refractive_index_at_589_nm_by_polarisation": {"at 30° from a": 1.72, "at 46° from c": 1.78, "at 40° from b": 1.8}, "birefringence_at_long_wavelengths": 0.073, "birefringence_at_589_nm": 0.079, "abbe_number": 35, "onset_of_direct_absorption_at_1_per_μm_eV": 5.33, "onset_above_band_gap_eV": 0.11, "onset_of_direct_absorption_at_10_per_μm_eV": 5.47, "direct_absorption_at_589_nm_per_μm": 0, "efficiency_of_an_ideal_solar_cell_0.5_μm_thick_by_direct_absorption_percent": 0.0}, "structure": {"cell": {"a": 7.391, "b": 8.386, "c": 9.212, "alpha": 66.65, "beta": 80.17, "gamma": 67.88}, "sites": [["Sb", "2i", 0.002, 0.4983, 0.2289], ["Sb", "2i", 0.319, 0.845, 0.9145], ["H", "2i", 0.1642, 0.0146, 0.2726], ["H", "2i", 0.4278, 0.1618, 0.5131], ["H", "2i", 0.494, 0.488, 0.3883], ["P", "2i", 0.2312, 0.2203, 0.5591], ["P", "2i", 0.2436, 0.1158, 0.1347], ["P", "2i", 0.4428, 0.5037, 0.7655], ["O", "2i", 0.1131, 0.2652, 0.4151], ["O", "2i", 0.1308, 0.3223, 0.0935], ["O", "2i", 0.1881, 0.0609, 0.6946], ["O", "2i", 0.1934, 0.393, 0.5945], ["O", "2i", 0.2186, 0.0664, -0.0015], ["O", "2i", 0.2163, 0.5902, 0.7634], ["O", "2i", 0.457, 0.061, 0.1762], ["O", "2i", 0.4775, 0.3772, 0.1935], ["O", "2i", 0.4901, 0.7, 0.1289]], "relaxed_in": "r²SCAN", "starting_structure": "a measured one from the Crystallography Open Database"}, "ground_state": {"method": "r²SCAN", "program": "dft", "energy_above_hull_meV_per_atom": 48, "magnetic_order": "none"}, "notes_on_the_results": {"notes": ["Every transition is moved up by 0.78 eV, which makes the least direct gap 5.33 eV, as in HSE06. The band gap in HSE06 is 5.22 eV, and without phonons nothing is absorbed between the two.", "The transition across r²SCAN's least direct gap, at a point near k = (0.47, 0.12, 0.3), is weak: its Kane energy 2|p|²/m is 0.88 eV, as a mean over polarisations. The first transition at that point whose mean Kane energy is 1 eV or more lies 0.93 eV higher.", "Some polarisation reaches 1 per μm at 5.33 eV, and at 5.47 eV all of them do, a spread of 0.14 eV. The first polarisation lies at 43° from a and the last at 11° from b, 89° apart.", "Up to 12 eV, the mean ε₂, smoothed, has peaks of 3.2 at 6.7 eV and 2.5 at 9.8 eV.", "The onsets share the error of HSE06's gap. In our tests on crystals other than halides to which it gave 4 to 6 eV, HSE06 missed 14 measured band gaps by 0.4 eV on average, nearly always too narrow, and 28 edges of absorption by as much, either way."]}, "run_times": {"this_property": ["HSE06 single point with band energies (34 atoms, 18 k-points, bands at 8 k-points): 52 s on 16 vCPUs (AMD EPYC).", "r²SCAN single point with independent-particle optics, 2 runs (34 atoms, 48 k-points): 29 s (1 k-point for the optics, 65 empty bands) and 7.4 min (103 empty bands) on 16 vCPUs (AMD EPYC).", "Together these used 2.3 vCPU-hours."]}}